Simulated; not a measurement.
{"formula": "Y3Mg3PdCuAl", "space_group": "P-6", "property": "Bader charges", "method": {"name": "r²SCAN, with Bader's analysis of the density", "program": "our DFT code", "known_error": "In our tests on over 100 crystals, our DFT code's and VASP's mean charges of an element differed by 0.01 e in the median, and by about 0.3 e at most, in perchlorates, where our DFT code's match a calculation with all the electrons."}, "notes": ["A Bader charge is not an oxidation state: in a salt it's usually smaller, and in an alloy it also counts how the atoms share the space.", "Our own script averages the atoms' charges, and gives any maximum of the density on a bond between two like atoms of a non-metal or metalloid to those atoms.", "Electrons between the atoms, as in an electride, count as an atom's unless the density has a maximum there."], "values": {"mean_charges_e": {"Y": 1.51, "Mg": 1.27, "Pd": -2.81, "Cu": -3.02, "Al": -2.51}, "mean_basin_volumes_Å3": {"Y": 18.1, "Mg": 9.0, "Pd": 38.3, "Cu": 40.2, "Al": 41.0}}, "structure": {"cell": {"a": 7.666, "c": 3.941}, "sites": [["Y", "3j", 0.3158, 0.0678, 0], ["Mg", "3k", 0.0893, 0.6604, 0.5], ["Pd", "1b", 0, 0, 0.5], ["Cu", "1c", "1/3", "2/3", 0], ["Al", "1f", "2/3", "1/3", 0.5]], "relaxed_in": "r²SCAN", "starting_structure": "a calculated one from the Open Quantum Materials Database"}, "ground_state": {"method": "r²SCAN", "program": "our DFT code", "energy_above_hull_meV_per_atom": 15, "magnetic_order": "none"}, "run_times": {"this_property": ["Our DFT code, r²SCAN single point with Bader charges (9 atoms, 637 k-points): 36 s on 4 vCPUs (AMD EPYC)."]}}